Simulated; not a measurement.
{"formula": "NbPdAu", "space_group": "I4mm", "property": "electric field gradients and quadrupole couplings", "method": {"name": "r²SCAN", "program": "our DFT code", "known_error": "These runs use's own PAW data, which differ from the ground state's."}, "notes": ["The gradients are for atoms at rest. Vzz is the tensor's principal value of largest size. A coupling is the size of eQVzz/h, for the isotope's tabulated quadrupole moment Q (Stone, IAEA, INDC(NDS)-0833, 2021).", "Spin–orbit coupling is left out, which can move the gradients at and beside Au. In our tests it moved some heavy elements' by next to nothing, and Bi's in Bi₂Se₃ by over half."], "caution": "Some of these results are doubtful; see the notes after them.", "structure": {"cell": {"a": 2.855, "c": 12.171}, "sites": [["Nb", "2a", 0, 0, 0], ["Pd", "2a", 0, 0, 0.342], ["Au", "2a", 0, 0, 0.6709]], "relaxed_in": "r²SCAN", "starting_structure": "a calculated one from the Alexandria database"}, "values": {"sites": {"Nb": {"Vzz_1e21_V_per_m2": -0.28, "asymmetry": 0.0, "isotope": "93Nb", "quadrupole_coupling_size_MHz": 2.18, "highest_NQR_line_MHz": 0.363}, "Pd": {"Vzz_1e21_V_per_m2": 1.53, "asymmetry": 0.0, "isotope": "105Pd", "quadrupole_coupling_size_MHz": 24.4, "highest_NQR_line_MHz": 7.33}, "Au": {"Vzz_1e21_V_per_m2": -2.86, "asymmetry": 0.0, "Vzz_axis": "along c", "isotope": "197Au", "quadrupole_coupling_size_MHz": 37.8, "highest_NQR_line_MHz": 18.9}}}, "ground_state": {"method": "r²SCAN", "program": "our DFT code", "energy_above_hull_meV_per_atom": 88, "magnetic_order": "none"}, "notes_on_the_results": {"notes": ["By Löwdin's projections in our DFT code, Au's d orbitals hold 9.62 electrons, and dxy + dx²−y² − (dxz + dyz)/2 − dz² is +0.03, with z along the axis of Vzz. These counts move charge from anions to cations, so they compare only between sites with like neighbours, and to about 0.03 electron. A positive imbalance makes Vzz more positive, but uneven p orbitals, which aren't counted, often outweigh it.", "The gradient at Pd is what is left of large parts that cancel. In our repeats of gradients over 0.3 × 10²¹ V/m² that passed our other checks, our DFT code's and VASP's sizes differed by over a quarter at 3 of 36 sites of Pd.", "The gradient at Au is less sure than the known error says. Those of linear gold(I) were 11 to 38% too small, and those of square-planar gold(III) up to 1.9 mm/s off, most of all where the measured one is near zero.", "At Nb and Pd, a coarser mesh of k-points may change the gradient by up to a quarter, or by 0.04 × 10²¹ V/m² where it is small.", "The remaining notes are on the crystal's structure and ground state.", "The crystal lies 88 meV per atom above another structure of this formula, one from Alexandria in space group Pnma."]}, "run_times": {"this_property": ["Our DFT code, r²SCAN single point with electric field gradients (3 atoms, 19,773 k-points): 3.2 min on 4 vCPUs (Intel Xeon).", "Our DFT code, r²SCAN single point with electric field gradients on a coarser k-mesh as a check (3 atoms, 8,000 k-points): 50 s on 4 vCPUs (Intel Xeon).", "Our DFT code, r²SCAN single point (3 atoms, 4,608 k-points): 29 s on 4 vCPUs (Intel Xeon).", "Together these used 18 vCPU-minutes."]}}